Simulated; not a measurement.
{"formula": "Li7In2", "space_group": "P-3m1", "property": "orbital make-up of the electronic states", "method": {"name": "r²SCAN, with Löwdin's projections of the states", "program": "our DFT code", "known_error": "In our tests on 61 crystals, our DFT code and VASP agreed within 0.05 eV on a centre and 1 point on a share nine times in ten, but another choice of orbitals often changes a share by 10 to 60% of itself, and typically moves a centre by 0.1 eV, or by 0.3 for an early metal's d and 0.7 for a metal's p."}, "notes": ["Our DFT code projects the states on free atoms' orbitals, made orthogonal by Löwdin's method, and our own script averages over energy, so counts and shares are approximate.", "A shell's centre is the mean energy of the middle 80% of its filled states, over all its element's atoms, and its marks are the means around their 10% and 90% points. Its count includes its share of the bonds, so a formally empty shell has one too.", "Energies are from the Fermi level, and states are counted down to −17 eV. A shell may have gaps between its marks, so its centre is a mean and needn't be a level. Weight in a distant band can pull a mark far out, and the centre too.", "Densities of states are of both spins, and are converged to about 5%, except beside narrow peaks and in dips. Those at the Fermi level are averaged over about 0.1 eV, so beside a steep edge they take in its tail.", "The rest of the states lies in shells that aren't named, such as most elements' outer s, or in no orbital, as between the atoms. Most metals' empty p shells aren't projected on, so their neighbours' counts and shares take in part of that weight.", "These states are calculated without spin–orbit coupling, which would split In 5p."], "values": {"filled_shells": {"In 5s": {"electrons_per_atom": 1.5, "centre_eV": -5.25, "lower_mark_eV": -6.0, "upper_mark_eV": -2.6}, "In 5p": {"electrons_per_atom": 3.2, "centre_eV": -1.17, "lower_mark_eV": -2.3, "upper_mark_eV": -0.2}}, "states_at_the_fermi_level_per_eV_per_atom": 0.45, "mean_states_per_eV_per_atom_in_ranges_from_the_fermi_level": {"−1.5 to 0 eV": 0.4, "−0.3 to 0 eV": 0.45, "0 to 0.3 eV": 0.36, "0 to 1.5 eV": 0.26}, "shares_at_the_fermi_level_percent": {"In 5p": 77, "In 5s": 2, "the rest": 21}, "states_at_the_fermi_level_per_eV_per_atom_of_its_element": {"In 5s": 0.043, "In 5p": 1.54}}, "structure": {"cell": {"a": 4.718, "c": 8.599}, "sites": [["Li", "1a", 0, 0, 0], ["Li", "2c", 0, 0, 0.3271], ["Li", "2d", "1/3", "2/3", 0.104], ["Li", "2d", "1/3", "2/3", 0.4286], ["In", "2d", "1/3", "2/3", 0.7683]], "relaxed_in": "r²SCAN", "starting_structure": "a calculated one from the Alexandria database"}, "ground_state": {"method": "r²SCAN", "program": "our DFT code", "energy_above_hull_meV_per_atom": 8, "magnetic_order": "none"}, "notes_on_the_results": {"notes": ["Within 1.5 eV of the Fermi level the density of states, per eV and atom and averaged over about 0.1 eV, is highest (0.49) at −0.45 eV. It stays above half of that from −1.63 to +0.62 eV, which reaches beyond those 1.5 eV. Within 1.5 eV of the Fermi level it is lowest (0.18) at the upper end of that range."]}, "run_times": {"this_property": ["Our DFT code, r²SCAN single point with density of states (9 atoms, 324 k-points, 2,048-point k-mesh for the density of states): 8 s on 16 vCPUs (Intel Xeon)."]}}